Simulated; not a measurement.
{"formula": "SrPd2SbAs", "space_group": "P4/nmm", "property": "optical response and colour of a metal", "method": {"name": "r²SCAN", "program": "dft", "known_error": "In our tests on 21 metals, its reflectance near 633 nm missed the measured one by 4 percentage points in the median, but by 19 to 28 in copper, TiN and AuAl₂, and in an earlier test by 38 in VN."}, "notes": ["The spectrum is that of independent particles, without local fields or spin–orbit coupling. The free electrons' damping isn't calculated, but taken as 0.1 eV. The transitions between bands are smeared by 0.1 eV, and their lifetimes, which would smooth peaks and dips, are left out.", "A reflectance is a flat surface's at normal incidence, and the colour is that of its mirror reflection in daylight. They and ε are means over polarisations. The film is free-standing and has that mean ε, and the sunlight is AM1.5G. The sphere is far smaller than the wavelength, and a value for a range is a mean over photon energy. The dip is the lowest clear local minimum from 390 to 750 nm, and its place is only rough.", "The lowest plasmon is taken as the first energy at which ε₁ rises through zero with an ε₂ under 2, or under 5 if that zero is sharp. The strongest peak of energy loss can lie far higher. Over 8 eV ε₁ often grazes zero, so the plasmon can be many eV wide, and another zero could have counted. Its energy hasn't been tested against measurement."], "structure": {"origin_choice": 2, "cell": {"a": 4.596, "c": 10.307}, "sites": [["Sr", "2c", 0.25, 0.25, 0.2622], ["Pd", "2a", 0.75, 0.25, 0], ["Pd", "2c", 0.25, 0.25, 0.6075], ["Sb", "2c", 0.25, 0.25, 0.8653], ["As", "2b", 0.75, 0.25, 0.5]], "relaxed_in": "r²SCAN", "starting_structure": "a calculated one from the Open Quantum Materials Database"}, "values": {"unscreened_plasma_energy_of_free_electrons_eV": 4.15, "least_unscreened_plasma_energy_over_polarisations_eV": 2.42, "polarisation_of_plasmon_and_onset": "across c", "lowest_plasmon_eV": 14.06, "interband_onset_eV": null, "reflectance_percent": {"450 nm": 29, "550 nm": 58, "633 nm": 64, "650 nm": 66}, "permittivity_at_633_nm": {"ε1": -7.7, "ε2": 8.4}, "dip_in_reflectance": {"wavelength_nm": 410, "reflectance_percent": 21}, "interband_ε2": {"0.5 eV": 71, "0.75 eV": 53, "1 eV": 34, "1.25 eV": 30, "1.5 eV": 16, "2 eV": 7.9, "3 eV": 4.3, "5 eV": 6.9}, "plasmonic_quality_−ε1/ε2_at_633_nm": 0.91, "colour_CIELAB": {"L*": 80, "a*": -2, "b*": 30, "C*": 30}, "sunlight_absorbed_by_an_opaque_piece_percent": 38, "daylight_through_a_10_nm_film_percent": 52, "width_of_hyperbolic_range_eV": 0.0, "absorption_of_a_small_sphere_in_water_um2_per_um3": {"400 to 700 nm": 35, "700 to 1350 nm": 5.0}, "mean_interband_ε2_from_800_to_2500_nm": 40}, "ground_state": {"method": "r²SCAN", "program": "dft", "energy_above_hull_meV_per_atom": 0, "magnetic_order": "none"}, "notes_on_the_results": {"notes": ["The free electrons' plasma energy is 4.15 eV (4.8 across c and 2.4 along c). The plasmon is given for light polarised across c, where the crystal conducts best. That polarisation's ε₁ first rises through zero at 2.58 eV, but with an ε₂ of 4.4 that is too damped to count as a plasmon. With such a loss a zero counts only if its width is under a fifth of its energy, and this one's width is 0.94 eV. The lowest zero that is sharp, or has little loss, is the plasmon at 14.06 eV. By axis, the lowest plasmons are: none under 8 eV (a zero at 2.58 eV is too damped) across c and 2.86 eV (a zero at 0.28 eV is too damped) along c.", "Up to 8 eV, the mean ε₂ of the transitions between bands has a local peak of 7.6 at 3.7 eV. For light polarised across c, the ε₂ of the transitions between bands is already over 1 at 0.3 eV, the lowest energy that is looked at, so no onset is given. A clear window, in which it stays under 1 just above the plasmon, is looked for only where the plasmon lies under 5 eV.", "At 633 nm, depending on the polarisation, it reflects 66% across c and 62% along c, a contrast of 4 points.", "Between 0.5 and 5 eV, a small sphere of it in water absorbs with its most prominent peak at 2.40 eV, where its cross-section for each volume is 53 μm² per μm³ and ε is −2.5 + 4.1i for the polarisation that absorbs most. The sphere's plasmon needs ε₁ near −3.5 and a small ε₂.", "From 5.96 eV to 6.98 eV, ε₁ is negative for one polarisation and positive for another, and that is the widest of several such stretches. But to count as hyperbolic it has to be larger in size than ε₂ in both, and no such range is 0.05 eV wide. Within that stretch it comes nearest at 6.40 eV, where ε is −0.57 + 4.9i across c and 0.70 + 5.1i along c."]}, "run_times": {"this_property": ["r²SCAN single point with independent-particle optics (10 atoms, 294 k-points, 147-point k-mesh for the optics, 170 bands, k·p interpolation between the k-points): 1.9 min on 4 vCPUs (AMD EPYC)."]}}